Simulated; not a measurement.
{"material": "amorphous Hf₇₀Ta₃₀ oxide", "family": "amorphous high-κ oxides", "design": {"base": "Hf", "second": "Ta", "second_percent": 30, "third": null, "third_percent": 0, "fourth": null, "fourth_percent": 0, "nitrogen": 0}, "nominal_atomic_percent": {"Hf": 22.22, "O": 68.25, "Ta": 9.52}, "method": "One cell of this glass, which learned potentials quenched from the melt and DFT then relaxed. One cell's values scatter about the glass's. Springs kept the hot anions from pairing. So fast a quench leaves more disorder than a real glass has, and the composition may really crystallise or unmix. VASP then calculated the cells in r²SCAN+rVV10 at one k-point, without spin. A learned potential proposes how the ions follow a strain or a field, and directions in which it slides are pinned. That can leave one cell's modulus a fifth too high. The moduli are Voigt's averages, an upper bound. Neighbours are counted within 1.32 times the cation's usual distance to its three nearest anions, and their means are over the cations. The mean bond length averages each kind of bond's median. The formation energy is from the elements' crystals and molecules, with no correction. The electrons' responses are plain r²SCAN's. The spectrum is of independent electrons on a finer mesh, with the empty bands raised by HSE06's shift. Tauc's line is fitted where α is 30,000 to 200,000 per cm, and no gap is given where it ends well below the cells' lowest transitions. The index is at 633 nm, from ε∞ in a finite field, with that spectrum's dispersion.", "check_against_measurements": {"summary": "Against measurements on dense films and bulk glasses of oxides and oxynitrides, this method's mean error, and its root-mean-square error in a change, were: density 1% low and 5% (45 cases); Young's modulus 18% low and 21% (29 cases); index 1% high and 3% (34 cases); dielectric constant κ 3% low and 37% (76 cases); Tauc gap 13% low and 23% (31 cases, and 1 with no value). Over amorphous materials of all sorts, they were 1% high and 2% for 50 bond lengths, and 1% high and 13% for 53 coordination numbers. No formation energy or thermal conductivity was compared.", "properties": {"density": {"bar": "met", "least_change_taken_as_resolved": "12%"}, "Young's modulus": {"bar": "missed, with an error in a change of 21% (23% among films), against a bar of 11% and 64% for predicting no change", "least_change_taken_as_resolved": "26%"}, "refractive index": {"bar": "missed, with an error in a change of 4.1% among films, against a bar of 3.5% and 19% for predicting no change", "least_change_taken_as_resolved": "7%"}, "dielectric constant κ": {"bar": "missed, with an error in a change of 37% (45% among films), against a bar of 15% and 90% for predicting no change", "least_change_taken_as_resolved": "57%"}, "Tauc gap": {"bar": "missed, with an error in a change of 23%, against a bar of 9% and 39% for predicting no change", "least_change_taken_as_resolved": "26%"}, "mean bond length": {"bar": "missed, with an error in a change of 2.7% among films, against a bar of 2% and 22% for predicting no change", "least_change_taken_as_resolved": "4%"}, "mean coordination number": {"bar": "missed, with an error in a change of 13% (15% among films), against a bar of 10% and 69% for predicting no change", "least_change_taken_as_resolved": "17%"}}}, "atoms_in_the_cell": {"Hf": 23, "O": 71, "Ta": 10}, "density_g_per_cm3": 9.062, "youngs_modulus_gpa": 131.865, "mean_coordination": 6.091, "mean_bond_length_angstrom": 2.064, "formation_energy_ev_per_atom": -3.483, "bulk_modulus_gpa": 125.669, "shear_modulus_gpa": 49.756, "failures": [], "structure_from_the_learned_potential": {"cubic_cell_side_angstrom": 10.926, "positions_angstrom": {"Hf": [[6.232, 7.438, 10.571], [8.175, 10.111, 1.336], [8.464, 7.065, 2.645], [0.038, 1.064, 10.237], [8.649, 2.156, 7.798], [1.991, 6.15, 2.637], [3.682, 2.968, 6.04], [4.943, 0.98, 2.228], [5.341, 5.587, 4.688], [7.244, 2.296, 10.866], [2.911, 6.599, 10.263], [6.687, 1.775, 5.291], [0.25, 8.82, 0.404], [9.34, 6.341, 9.085], [5.535, 4.194, 9.02], [1.777, 2.394, 2.692], [6.569, 10.72, 8.906], [3.721, 1.524, 9.458], [3.646, 8.869, 7.978], [10.353, 4.052, 0.954], [7.509, 4.0, 2.633], [3.439, 9.542, 0.732], [8.705, 5.364, 5.742]], "O": [[3.966, 7.665, 6.318], [7.362, 6.655, 9.02], [7.019, 9.311, 10.582], [9.22, 5.156, 2.281], [10.646, 2.709, 7.125], [9.949, 5.539, 10.718], [1.5, 7.164, 0.768], [9.134, 0.291, 2.8], [6.31, 4.325, 0.042], [1.005, 4.442, 2.266], [6.939, 1.051, 7.286], [4.023, 9.646, 4.667], [0.601, 2.122, 1.044], [8.178, 0.968, 9.657], [1.694, 4.897, 9.802], [6.781, 0.548, 1.127], [10.39, 4.507, 5.048], [10.27, 2.975, 9.766], [8.905, 7.009, 7.027], [5.53, 4.905, 2.724], [8.013, 3.634, 6.482], [7.408, 8.939, 2.838], [0.215, 1.927, 4.048], [9.899, 10.571, 0.352], [4.24, 5.008, 6.434], [4.802, 6.008, 9.533], [3.798, 0.57, 0.406], [3.363, 5.518, 1.204], [9.602, 7.006, 4.418], [9.455, 9.436, 4.807], [4.811, 9.834, 2.215], [10.379, 5.065, 7.994], [2.529, 9.997, 6.866], [8.696, 2.948, 1.186], [10.13, 0.6, 8.252], [1.039, 6.81, 5.81], [9.596, 8.294, 1.548], [4.077, 3.434, 10.335], [7.19, 6.706, 1.149], [3.62, 2.786, 1.958], [4.43, 7.746, 0.492], [4.435, 1.118, 5.747], [1.069, 7.782, 3.359], [1.635, 9.849, 1.339], [8.862, 1.112, 5.696], [1.848, 4.191, 6.934], [5.745, 8.611, 8.334], [3.23, 5.998, 4.247], [6.043, 2.679, 1.75], [5.731, 1.526, 9.777], [10.233, 8.065, 9.534], [4.359, 2.858, 7.947], [7.459, 3.42, 8.998], [4.431, 10.698, 8.667], [6.686, 9.019, 5.701], [2.97, 0.864, 3.354], [0.882, 10.285, 4.638], [2.265, 3.512, 4.438], [5.484, 7.416, 3.832], [6.572, 6.284, 6.301], [8.253, 9.437, 8.046], [0.075, 8.969, 6.831], [6.112, 0.433, 3.875], [1.702, 2.008, 9.238], [2.532, 6.875, 8.202], [2.006, 1.651, 6.097], [7.831, 2.703, 3.935], [0.702, 10.111, 9.608], [5.427, 3.381, 4.977], [2.852, 8.69, 9.837], [7.488, 5.523, 4.106]], "Ta": [[2.778, 0.03, 5.257], [5.74, 9.214, 3.958], [4.683, 4.147, 1.169], [2.758, 6.278, 6.389], [10.203, 9.638, 8.288], [0.625, 3.162, 5.521], [0.775, 3.818, 8.627], [0.081, 8.235, 4.906], [7.131, 7.888, 7.139], [9.938, 0.274, 4.418]]}}, "structure_relaxed_by_dft": {"cubic_cell_side_angstrom": 10.892, "positions_angstrom": {"Hf": [[6.19, 7.413, 10.536], [8.138, 10.071, 1.324], [8.418, 7.05, 2.662], [0.017, 1.055, 10.208], [8.633, 2.142, 7.759], [1.996, 6.121, 2.642], [3.674, 2.957, 6.014], [4.948, 0.991, 2.215], [5.345, 5.564, 4.675], [7.229, 2.315, 10.812], [2.882, 6.576, 10.247], [6.675, 1.778, 5.291], [0.247, 8.781, 0.409], [9.304, 6.323, 9.045], [5.511, 4.206, 8.937], [1.79, 2.38, 2.662], [6.539, 10.69, 8.89], [3.706, 1.531, 9.433], [3.617, 8.83, 7.978], [10.328, 4.045, 0.95], [7.507, 3.977, 2.627], [3.417, 9.53, 0.745], [8.695, 5.358, 5.745]], "O": [[3.976, 7.641, 6.328], [7.323, 6.62, 8.982], [6.986, 9.285, 10.551], [9.204, 5.149, 2.266], [10.625, 2.696, 7.094], [9.908, 5.521, 10.673], [1.473, 7.12, 0.797], [9.11, 0.301, 2.763], [6.298, 4.33, 0.004], [1.013, 4.418, 2.262], [6.92, 1.035, 7.266], [3.982, 9.583, 4.64], [0.6, 2.109, 1.027], [8.162, 0.971, 9.618], [1.655, 4.886, 9.788], [6.752, 0.557, 1.119], [10.344, 4.481, 5.0], [10.211, 2.966, 9.724], [8.883, 7.019, 7.011], [5.528, 4.894, 2.713], [7.972, 3.595, 6.422], [7.388, 8.924, 2.837], [0.219, 1.92, 4.017], [9.85, 10.512, 0.321], [4.269, 4.979, 6.466], [4.764, 6.003, 9.513], [3.772, 0.588, 0.412], [3.357, 5.508, 1.215], [9.567, 6.963, 4.424], [9.416, 9.399, 4.756], [4.799, 9.81, 2.214], [10.302, 5.038, 7.93], [2.515, 9.961, 6.857], [8.681, 2.934, 1.178], [10.1, 0.606, 8.221], [1.045, 6.787, 5.803], [9.568, 8.257, 1.558], [4.064, 3.44, 10.277], [7.165, 6.692, 1.145], [3.629, 2.781, 1.944], [4.405, 7.732, 0.509], [4.424, 1.103, 5.736], [1.088, 7.761, 3.357], [1.612, 9.834, 1.36], [8.845, 1.105, 5.692], [1.843, 4.192, 6.907], [5.709, 8.571, 8.343], [3.244, 5.973, 4.267], [6.041, 2.691, 1.716], [5.709, 1.512, 9.761], [10.207, 8.04, 9.509], [4.36, 2.824, 7.912], [7.417, 3.409, 8.934], [4.401, 10.654, 8.658], [6.644, 9.011, 5.701], [2.973, 0.859, 3.347], [0.882, 10.251, 4.621], [2.276, 3.502, 4.407], [5.506, 7.384, 3.819], [6.576, 6.26, 6.275], [8.217, 9.41, 8.032], [0.077, 8.94, 6.801], [6.097, 0.426, 3.872], [1.685, 2.024, 9.195], [2.51, 6.854, 8.192], [1.999, 1.654, 6.079], [7.819, 2.648, 3.903], [0.717, 10.099, 9.577], [5.403, 3.368, 4.936], [2.798, 8.656, 9.841], [7.477, 5.483, 4.1]], "Ta": [[2.769, 0.023, 5.237], [5.723, 9.199, 3.947], [4.691, 4.147, 1.144], [2.762, 6.244, 6.38], [10.172, 9.611, 8.266], [0.63, 3.153, 5.483], [0.756, 3.792, 8.597], [0.084, 8.21, 4.892], [7.1, 7.873, 7.136], [9.905, 0.278, 4.387]]}}, "run_times": ["melt and quench on the learned potential PET-MAD-S 1.6, 6 runs (101 to 104 atoms): 3,814 to 5,096 s each on 4 vCPUs (Intel Xeon).", "r²SCAN+rVV10 relaxation in VASP, 6 runs (101 to 104 atoms): 381 to 1,982 s each on 16 vCPUs (AMD EPYC, Intel Xeon).", "r²SCAN response to a field in VASP, 4 runs (101 to 104 atoms): 1,697 to 2,745 s each on 16 vCPUs (AMD EPYC, Intel Xeon).", "r²SCAN+rVV10 force constants in VASP, 4 runs (101 to 104 atoms): 551 to 959 s each on 16 vCPUs (AMD EPYC, Intel Xeon).", "r²SCAN+rVV10 elastic constants in VASP, 5 runs (101 to 104 atoms): 888 to 1,680 s each on 16 vCPUs (AMD EPYC, Intel Xeon).", "HSE06 levels in VASP, 4 runs (101 to 104 atoms): 226 to 533 s each on 16 vCPUs (AMD EPYC, Intel Xeon).", "r²SCAN optical spectrum in VASP, 4 runs (101 to 104 atoms): 564 to 952 s each on 16 vCPUs (AMD EPYC, Intel Xeon).", "r²SCAN+rVV10 elastic constants in VASP, with no result: 969 s on 16 vCPUs (Intel Xeon)."]}